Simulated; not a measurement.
{"material": "amorphous Ta₂O₅", "defect": "W in place of Ta", "method": "These results are calculated by density functional theory, in the hybrid HSE06 unless a key names another functional. The film is modelled by 6 periodic cells, with no surface, which were chosen from 8 for a low energy and a wide gap. First the learned potential PET-MAD-S 1.6 quenched them from the melt at about 70 K/ps, with springs to keep hot anions from pairing. r²SCAN then aged each by keeping whichever of over 100 local disturbances lowered it, and r²SCAN+rVV10 relaxed it to zero stress. Plain r²SCAN then relaxed its atoms once more. Each site is a random Ta atom of a cell. The film only relaxes about the defect, and isn't melted or annealed with it, so an impurity that was there during growth may be bonded otherwise. Our plane-wave PAW DFT code relaxed each charge at fixed volume and spin, first in r²SCAN (500 eV) from distorted starts and from the neighbouring charges' structures, and then in HSE06 (450 eV) from the best of those, at Γ. Spin–orbit coupling and zero-point motion are left out. Charged cells have Kumagai and Oba's correction, and vertical levels that of Gake et al., both in our own code, with the film's dielectric constants from perturbation theory in r²SCAN, at Γ in one to three of its cells.", "known_error": "In our tests, mostly on vacancies, H and main-group guests in oxides and nitrides, a site's thermodynamic level in HSE06 moved by 0.05 eV in VASP at the same structures (root mean square), by 0.2 in a cell four times as large, and by 0.2 with 60% more starts, which moved a mean of six sites by 0.1. Most hardly moved, and a few by 1 eV or more. Those starts moved HSE06's vertical levels by 0.4 eV, and formation energies in both HSE06 and r²SCAN by 0.2, apart from two sites in Si₃N₄. Where we compared them, HSE06's gaps of such cells lay from about 1.5 eV under measured ones (SiO₂ and AlN) to about 1 over (Nb₂O₅), so whether a level near an edge is in a real film's gap isn't settled.", "check_against_measurements": "In HSE06, eleven vertical levels in amorphous oxides were 0.9 eV from measured absorption, photoemission and detrapping energies (root mean square), which misses our bar of 0.6, though an absorption also has the attraction that these leave out. The error in a change was 1.2 eV, against 2.1 for predicting none. HSE06's thermodynamic levels in two silicate glasses failed against redox potentials in melts: under 80% of pairs were in order, and changes were worse than predicting none. A melt compensates each charge and these cells don't, and the errors follow the defect's charge, by about 1 eV for each unit.", "definitions": "A level is the Fermi level at which two relaxed charges are equal in energy, whatever barrier lies between them. A vertical level keeps the atoms of its first charge, and has no attraction between electron and hole. Each method's edges are its own highest filled and lowest empty levels of the same cell with nothing added. They can be tail states, and they and the film's own traps can lie on the miscoordinated atoms that a fast quench leaves. U is the level at which a charge gains an electron less that at which it loses one. It is given only at sites where every carrier is on or beside the defect, and the spin on the W changes in both steps with no bond between anions made or broken, so its mean needn't be the difference of the mean levels. A carrier counts as spread if under about half of it lies in a sphere of 15 atoms' volume. So small a cell can't hold a shallow, hydrogen-like state. A state with no unpaired electron is spin-restricted. Each method has its own state of each charge, which is the lowest that it found, except that one with a spread carrier has to be 0.7 eV lower to count, and one with a carrier trapped elsewhere 0.5 eV. Charges that weren't tried can be lower, as the film itself can trap further carriers. A bond is any contact within 0.45 Å of the covalent radii's sum that no third atom bridges at over 80°. Formation energies have the Fermi level at the method's own valence edge, and exchange atoms with bcc W and bcc Ta. They leave out what the glass itself gained, where undoing the defect shows a gain. If the W held all the change, its formal valence would be the charge plus 5. An atom's spin or share is that in its Voronoi cell.", "charges_tried": ["+1", "0", "−1", "−2"], "site": "1 of 6", "place_angstrom": [8.53, 0.69, 8.09], "bonds_of_the_Ta_that_was_there_in_r2scan": "O at 1.82, O at 1.85, O at 2.04, O at 2.06, O at 2.06, O at 2.17 Å", "the_host_cells_atoms_by_number_of_bonds_in_r2scan": {"O": {"2": 53, "3": 22}, "Ta": {"5": 9, "6": 20, "7": 1}}, "structure_before_relaxing_made_from_the_r2scan_host": {"lattice_angstrom": [[11.413, -0.349, -0.217], [-0.349, 11.32, 0.13], [-0.217, 0.13, 11.125]], "positions_angstrom": {"O1": [8.39, 8.03, 9.64], "O2": [5.21, 3.06, 1.51], "O3": [7.69, 10.3, 8.72], "O4": [4.25, 1.83, 8.13], "O5": [6.27, 1.08, 4.28], "O6": [5.85, 6.81, 9.1], "O7": [4.13, 5.44, 6.31], "O8": [10.69, 1.02, 4.06], "O9": [8.63, 0.53, 6.04], "O10": [5.92, 9.08, 10.5], "O11": [3.2, 9.25, 10.87], "O12": [-0.06, 3.34, 7.17], "O13": [9.57, 10.36, 0.02], "O14": [6.86, 10.73, 1.04], "O15": [0.57, 10.47, 2.25], "O16": [1.5, 1.7, 1.94], "O17": [8.65, 8.27, 1.44], "O18": [6.28, 3.87, 9.94], "O19": [6.14, 5.51, 0.68], "O20": [3.11, 7.39, 8.04], "O21": [9.28, 5.94, 2.8], "O22": [1.87, -0.03, 10.65], "O23": [9.98, 3.54, 9.46], "O24": [7.25, 4.32, 3.04], "O25": [9.88, 3.52, 2.8], "O26": [8.43, 2.85, 4.96], "O27": [3.79, 1.83, 3.54], "O28": [4.26, 0.06, 5.82], "O29": [0.79, 9.4, 8.11], "O30": [2.76, 4.32, 2.14], "O31": [4.85, 0.27, 10.2], "O32": [7.99, 2.65, 7.74], "O33": [5.07, 8.6, 1.82], "O34": [8.62, 4.3, 0.26], "O35": [10.56, 4.83, 5.13], "O36": [10.38, 7.06, 7.51], "O37": [-0.1, 9.56, 10.89], "O38": [4.64, -0.11, 1.82], "O39": [7.36, 7.9, 7.12], "O40": [9.51, 7.58, 5.26], "O41": [2.03, 5.76, 4.74], "O42": [10.84, 8.05, 3.03], "O43": [1.51, 5.67, 7.2], "O44": [3.31, 2.27, -0.01], "O45": [3.38, 6.04, 10.67], "O46": [-0.06, 10.22, 5.11], "O47": [5.37, 9.81, 4.08], "O48": [7.79, 2.05, 1.37], "O49": [1.08, 4.5, 9.56], "O50": [0.58, 5.94, 2.25], "O51": [5.66, 3.14, 6.14], "O52": [4.26, 6.37, 3.05], "O53": [8.23, 5.36, 8.29], "O54": [10.3, 0.76, 1.53], "O55": [6.51, 0.71, 7.27], "O56": [1.75, 1.97, 8.68], "O57": [1.31, 8.18, 5.63], "O58": [0.87, 3.44, 4.14], "O59": [4.16, 7.89, 5.22], "O60": [0.0, 1.75, 10.65], "O61": [-0.08, 3.71, 1.16], "O62": [7.08, 7.5, 3.71], "O63": [2.76, 10.75, 8.67], "O64": [1.24, 7.51, 9.92], "O65": [10.34, 6.47, 0.13], "O66": [8.16, 1.45, 9.95], "O67": [2.15, 7.98, 2.87], "O68": [8.76, 9.84, 3.85], "O69": [7.89, 5.47, 5.55], "O70": [9.85, 9.88, 6.76], "O71": [5.2, 9.53, 7.87], "O72": [10.32, 0.97, 8.2], "O73": [2.59, 10.44, 4.03], "O74": [3.85, 4.58, 8.75], "O75": [2.52, 3.27, 6.22], "Ta76": [1.1, 9.34, 3.69], "Ta77": [3.37, 2.61, 1.91], "Ta78": [4.61, 0.02, 3.74], "Ta79": [1.64, 9.44, 9.86], "Ta80": [-0.04, 2.52, 2.77], "Ta81": [3.16, 1.22, 9.7], "Ta82": [8.88, 4.51, 4.22], "Ta83": [5.29, 7.96, 3.55], "Ta84": [5.01, 10.03, 0.52], "Ta85": [5.13, 5.49, 10.12], "Ta86": [-0.27, 8.85, 6.7], "Ta87": [9.63, 10.88, 5.09], "Ta88": [9.72, 8.22, -0.1], "Ta89": [4.08, 3.7, 7.03], "Ta90": [6.92, 3.82, 1.33], "Ta91": [2.92, 6.97, 6.23], "Ta92": [0.11, 2.85, 9.08], "Ta93": [0.8, 4.33, 5.88], "Ta94": [10.36, 4.92, 1.32], "Ta95": [4.39, 11.24, 7.65], "Ta96": [8.16, 3.8, 9.28], "Ta97": [2.38, 6.06, 2.94], "Ta98": [8.63, 6.63, 6.84], "Ta99": [8.56, 0.57, 0.56], "Ta100": [6.61, 8.67, 8.83], "Ta101": [0.32, 0.05, 0.55], "Ta102": [9.0, 7.9, 3.32], "Ta103": [2.12, 6.02, 9.21], "Ta104": [7.01, 1.89, 5.72], "W105": [8.53, 0.69, 8.09]}}, "gap_in_hse06_ev": 4.85, "gap_in_r2scan_ev": 3.75, "levels": [{"charges": "+1/0", "above_valence_edge_in_hse06_ev": 3.4, "below_conduction_edge_in_hse06_ev": 1.46, "above_valence_edge_in_r2scan_ev": 2.75}, {"charges": "0/−1", "above_valence_edge_in_hse06_ev": 3.81, "below_conduction_edge_in_hse06_ev": 1.04, "above_valence_edge_in_r2scan_ev": 3.04}, {"charges": "−1/−2", "above_valence_edge_in_hse06_ev": 4.44, "below_conduction_edge_in_hse06_ev": 0.41, "above_valence_edge_in_r2scan_ev": 3.65}], "vertical_levels": [{"from_charge": "+1", "to_charge": "0", "above_valence_edge_in_hse06_ev": 4.45, "below_conduction_edge_in_hse06_ev": 0.4}, {"from_charge": "0", "to_charge": "+1", "above_valence_edge_in_hse06_ev": 2.28, "below_conduction_edge_in_hse06_ev": 2.57}, {"from_charge": "−1", "to_charge": "0", "above_valence_edge_in_hse06_ev": 2.55, "below_conduction_edge_in_hse06_ev": 2.3}, {"from_charge": "−2", "to_charge": "−1", "above_valence_edge_in_hse06_ev": 3.66, "below_conduction_edge_in_hse06_ev": 1.19}], "u_by_charge_in_hse06_ev": {"0": 0.42, "−1": 0.63}, "states_in_hse06": [{"charge": "+1", "unpaired_electrons": 0, "lowest_of_the_charges_tried_at_fermi_levels": "below 3.40 eV", "formation_energy_in_r2scan_ev": 0.62, "correction_included_in_hse06_ev": 0.06, "bonds_of_the_added_W": "O at 1.74, O at 1.77, O at 1.95, O at 1.98, O at 2.01, O at 2.13 Å", "unpaired_electrons_tried_in_either_method": [0], "starts": {"HSE06": 1, "r²SCAN": 7}, "largest_force_ev_per_angstrom": 0.024}, {"charge": "0", "unpaired_electrons": 1, "carriers": "on or beside the defect", "lowest_of_the_charges_tried_at_fermi_levels": "above 3.40 eV and below 3.81 eV", "formation_energy_in_r2scan_ev": 3.37, "bonds_of_the_added_W": "O at 1.75, O at 1.86, O at 1.99, O at 2.02, O at 2.10, O at 2.14 Å", "atoms_with_most_spin": [{"atom": "W105", "spin": 0.68}], "unpaired_electrons_tried_in_either_method": [1], "starts": {"HSE06": 1, "r²SCAN": 7}, "largest_force_ev_per_angstrom": 0.039, "relaxed_positions_of_atoms_that_moved_over_0.15_angstrom": {"O72": [10.22, 1.06, 8.13]}}, {"charge": "−1", "unpaired_electrons": 0, "carriers": "on or beside the defect", "lowest_of_the_charges_tried_at_fermi_levels": "above 3.81 eV and below 4.44 eV", "formation_energy_in_r2scan_ev": 6.41, "correction_included_in_hse06_ev": 0.05, "bonds_of_the_added_W": "O at 1.77, O at 1.89, O at 2.03, O at 2.05, O at 2.10, O at 2.11 Å", "other_minima": [{"uncorrected_energy_over_this_in_hse06_ev": 0.35, "unpaired_electrons": 2}], "unpaired_electrons_tried_in_either_method": [0, 2], "starts": {"HSE06": 2, "r²SCAN": 12}, "largest_force_ev_per_angstrom": 0.033, "relaxed_positions_of_atoms_that_moved_over_0.15_angstrom": {"O3": [7.64, 10.34, 8.56], "O5": [6.23, 1.08, 4.48], "O9": [8.5, 0.26, 5.94], "O26": [8.54, 2.83, 5.07], "O32": [7.82, 2.77, 7.83], "O55": [6.4, 0.73, 7.41], "O60": [-0.16, 1.66, 10.51], "O72": [10.13, 1.2, 7.98], "Ta104": [7.14, 1.91, 5.93], "W105": [8.41, 0.81, 7.97]}}, {"charge": "−2", "unpaired_electrons": 1, "carriers": "on or beside the defect", "lowest_of_the_charges_tried_at_fermi_levels": "above 4.44 eV", "formation_energy_in_r2scan_ev": 10.06, "correction_included_in_hse06_ev": 0.19, "bonds_of_the_added_W": "O at 1.86, O at 1.92, O at 2.04, O at 2.10, O at 2.10, O at 2.13 Å", "atoms_with_most_spin": [{"atom": "W105", "spin": 0.67}], "other_minima": [{"uncorrected_energy_over_this_in_hse06_ev": 0.43, "unpaired_electrons": 3, "carriers": "some trapped elsewhere in the film"}], "unpaired_electrons_tried_in_either_method": [1, 3], "starts": {"HSE06": 2, "r²SCAN": 11}, "largest_force_ev_per_angstrom": 0.041, "relaxed_positions_of_atoms_that_moved_over_0.15_angstrom": {"O3": [7.6, 10.37, 8.59], "O5": [6.22, 1.06, 4.45], "O9": [8.52, 0.29, 5.92], "O32": [7.78, 2.79, 7.77], "O55": [6.34, 0.74, 7.38], "O72": [10.18, 1.21, 8.07], "Ta104": [7.14, 1.92, 5.92], "W105": [8.36, 0.85, 7.94]}}]}